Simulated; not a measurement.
{"conductor": "Al (fcc)", "boundary": "Σ5 (210)[001] symmetric tilt boundary", "disorientation_deg": 36.9, "guest": "Si", "series": ["The resistance that guests add to the Σ5 (210)[001] symmetric tilt boundary of Al (fcc)", "The resistance that Si adds to conductors' grain boundaries"], "method": "Landauer transmission at zero bias between two semi-infinite perfect crystals, from plane-wave PAW DFT in our DFT code, in r²SCAN, PBEsol and LAK (the meta-GGA of Lebeda, Aschebrock and Kümmel), all on one structure. The junction's potential comes from a slab of 57 atoms, with about 15 Å or more of each crystal, k-points that span 38 Å or more, a Gaussian smearing of 0.1 eV and no search for lower electronic states. Each crystal's potential comes from a bulk run of its own. The plane waves fade out smoothly around 300 eV in r²SCAN, 300 eV in PBEsol and 570 eV in LAK. The conductance per area, G, is averaged over the electrons' energies at 300 K, with the atoms at rest, and is summed over 1,019 inequivalent k-points in r²SCAN, which the program refined. With G₁ and G₂ the perfect crystals' ballistic conductances, the specific resistance is 1/G − (1/G₁ + 1/G₂)/2, a formula that takes the arriving electrons' directions to be randomised. 1 fΩ m² is 10⁻¹⁵ Ω m². Those sizes and methods are of the cell with 5.61 guests per nm². The clean boundary has the same cutoffs, in its own repeat.", "structure_found_by": "The clean boundary is flat, ordered and at 0 K. 1,592 trials on interatomic potentials, ranked by the learned potential PET-MAD, proposed its forms. r²SCAN relaxed the best in a periodic bicrystal, whose boundaries are about 15 Å apart, and this is the lowest that ended soundly, or the simplest that ties with it. It was then set between two perfect crystals at r²SCAN's lattice, which were held at the offset of that bicrystal's grains, and r²SCAN relaxed the 21 Å between them again, in a slab with about 7 Å or more of each. At 1.12 guests per nm², a learned potential proposed the guest's sites, r²SCAN relaxed 7 of them, and the lowest sound one was taken. Each denser cell starts from that site in a smaller repeat, with no new search, so it needn't be the lowest form at its coverage, and whether it would form wasn't calculated. Every cell was relaxed as a bicrystal with guests at one of its two boundaries, whose grains could part and slide, and then between perfect crystals as the clean one was. The guests are an ordered array, and not a random one. The dilute guest had no moment over 0.1 μB, so no cell has spin.", "tests": "On 15 ordered grain boundaries in 11 conductors, 25 Å of each crystal in the slab changed the resistance by at most 0.5%. Relaxing a region about 10 Å thicker around each of those boundaries changed its resistance by at most 2%. As a second code, SIESTA with TBtrans repeated 200 of our smaller ordered boundaries in PBEsol, on the same structures and by the same formula. Of those, 95 had a guest, and 183 were drawn at random. It gave no result on 2 more. Our DFT code's whole resistance differed from SIESTA's by a median 1.3%, and by at most 20%. In seven null tests, in which the guest was the host's own atom in a shaken supercell, the resistance came within 1.5% of the clean boundary's, and our margin for a real change is twice that. Without the refined run, what the guests add in the main method moved by a median 0.2% of the clean boundary's resistance, and by at most 3%, in 51 cells of 19 cases. A null test at copper's coherent twin was then 3.6% off, so without that run the margin is 7% at a boundary that reflects under a tenth.", "lab_check": "We found no usable measurement of what a known amount of an impurity adds to a boundary's resistance. On elemental metals' clean boundaries this method missed its lab check, as in earlier studies, since real polycrystals resisted up to several times as much.", "the_dilute_site": {"about": "In r²SCAN, PBEsol and RPBE, on r²SCAN's structures, scaled to each method's lattice, at a fixed length and at 0 K. A negative energy favours the boundary over the guest's lowest site in the bulk. In 20 tests, twice the area moved such an energy by about 0.04 eV on average (3 to 6% of the mean size), and by 0.2 eV at most. The lab check above isn't of these energies.", "sort": "in place of Al", "distance_from_the_boundary's_plane_A": 1.34, "segregation_energy_eV": {"r²SCAN": -0.34, "PBEsol": -0.26, "RPBE": -0.26}}, "by_coverage": [{"guests_per_nm2": 1.12, "guests'_spacing_along_their_rows_and_between_those_A": [8.9, 10.0], "doubts": ["Some of these results are doubtful; see the notes after them."], "results": {"r²SCAN": {"specific_resistance_fOhm_m2": 0.436, "conductance_per_fOhm_m2": 0.874, "perfect_crystal's_ballistic_conductance_per_fOhm_m2": 1.41, "percent_of_channels_reflected": 38.1, "program's_estimate_of_the_k_sum's_error_in_the_conductance_percent": 0.8}, "PBEsol": {"specific_resistance_fOhm_m2": 0.384, "conductance_per_fOhm_m2": 0.9489, "perfect_crystal's_ballistic_conductance_per_fOhm_m2": 1.49, "percent_of_channels_reflected": 36.5, "program's_estimate_of_the_k_sum's_error_in_the_conductance_percent": 0.8}, "LAK": {"specific_resistance_fOhm_m2": 0.45, "conductance_per_fOhm_m2": 0.8526, "perfect_crystal's_ballistic_conductance_per_fOhm_m2": 1.38, "percent_of_channels_reflected": 38.4, "program's_estimate_of_the_k_sum's_error_in_the_conductance_percent": 0.8}}, "clean_boundary's_specific_resistance_fOhm_m2": {"r²SCAN": 0.437, "PBEsol": 0.386, "LAK": 0.45}, "added_resistance_fOhm_m2": {"r²SCAN": 0.0, "PBEsol": -0.002, "LAK": 0.001}, "added_as_percent_of_the_clean": {"r²SCAN": 0, "PBEsol": 0, "LAK": 0}, "agreement": "The change is within our margin of 3% in every method.", "in_r²SCAN": {"guest's_neighbours_within_1.25_times_its_shortest_bonds_A": {"Al": [2.49, 2.66, 2.66, 2.67, 2.7, 2.72, 2.72, 3.04, 3.04, 3.07]}, "widening_over_the_clean_boundary_A": -0.04, "grains'_slide_from_the_start_A": 0.03, "largest_change_in_a_distance_under_3.5_A_from_the_start_A": 0.02, "guest's_Bader_charge_e": "left out, as the program doubted its basins"}, "notes_on_the_results": {"doubts": ["In r²SCAN and PBEsol and LAK this cell or the clean one lacks the second, refined self-consistent run, so their difference is less sure."]}}, {"guests_per_nm2": 2.8, "guests'_spacing_along_their_rows_and_between_those_A": [4.9, 7.3], "doubts": ["Some of these results are doubtful; see the notes after them."], "results": {"r²SCAN": {"specific_resistance_fOhm_m2": 0.433, "conductance_per_fOhm_m2": 0.8766, "perfect_crystal's_ballistic_conductance_per_fOhm_m2": 1.41, "percent_of_channels_reflected": 37.9, "program's_estimate_of_the_k_sum's_error_in_the_conductance_percent": 0.7}, "PBEsol": {"specific_resistance_fOhm_m2": 0.378, "conductance_per_fOhm_m2": 0.9537, "perfect_crystal's_ballistic_conductance_per_fOhm_m2": 1.49, "percent_of_channels_reflected": 36.1, "program's_estimate_of_the_k_sum's_error_in_the_conductance_percent": 0.7}, "LAK": {"specific_resistance_fOhm_m2": 0.447, "conductance_per_fOhm_m2": 0.8552, "perfect_crystal's_ballistic_conductance_per_fOhm_m2": 1.38, "percent_of_channels_reflected": 38.2, "program's_estimate_of_the_k_sum's_error_in_the_conductance_percent": 0.7}}, "clean_boundary's_specific_resistance_fOhm_m2": {"r²SCAN": 0.437, "PBEsol": 0.386, "LAK": 0.45}, "added_resistance_fOhm_m2": {"r²SCAN": -0.004, "PBEsol": -0.008, "LAK": -0.003}, "added_as_percent_of_the_clean": {"r²SCAN": -1, "PBEsol": -2, "LAK": -1}, "agreement": "The change is within our margin of 3% in every method.", "in_r²SCAN": {"guest's_neighbours_within_1.25_times_its_shortest_bonds_A": {"Al": [2.47, 2.65, 2.65, 2.65, 2.69, 2.73, 2.74, 2.91, 2.97, 3.15]}, "widening_over_the_clean_boundary_A": -0.11, "grains'_slide_from_the_start_A": 0.08, "largest_change_in_a_distance_under_3.5_A_from_the_start_A": 0.12, "guest's_Bader_charge_e": "left out, as the program doubted its basins"}, "notes_on_the_results": {"doubts": ["In r²SCAN and PBEsol and LAK this cell or the clean one lacks the second, refined self-consistent run, so their difference is less sure."]}}, {"guests_per_nm2": 5.61, "guests'_spacing_along_their_rows_and_between_those_A": [4.0, 4.5], "doubts": ["Some of these results are doubtful; see the notes after them."], "results": {"r²SCAN": {"specific_resistance_fOhm_m2": 0.428, "conductance_per_fOhm_m2": 0.8799, "perfect_crystal's_ballistic_conductance_per_fOhm_m2": 1.41, "percent_of_channels_reflected": 37.7, "program's_estimate_of_the_k_sum's_error_in_the_conductance_percent": 0.7}, "PBEsol": {"specific_resistance_fOhm_m2": 0.369, "conductance_per_fOhm_m2": 0.9636, "perfect_crystal's_ballistic_conductance_per_fOhm_m2": 1.5, "percent_of_channels_reflected": 35.6, "program's_estimate_of_the_k_sum's_error_in_the_conductance_percent": 0.7}, "LAK": {"specific_resistance_fOhm_m2": 0.443, "conductance_per_fOhm_m2": 0.8581, "perfect_crystal's_ballistic_conductance_per_fOhm_m2": 1.38, "percent_of_channels_reflected": 38.0, "program's_estimate_of_the_k_sum's_error_in_the_conductance_percent": 0.6}}, "clean_boundary's_specific_resistance_fOhm_m2": {"r²SCAN": 0.437, "PBEsol": 0.386, "LAK": 0.45}, "added_resistance_fOhm_m2": {"r²SCAN": -0.009, "PBEsol": -0.017, "LAK": -0.007}, "added_as_percent_of_the_clean": {"r²SCAN": -2, "PBEsol": -4, "LAK": -1}, "agreement": "The change is within our margin of 3% in some of the methods.", "in_r²SCAN": {"guest's_neighbours_within_1.25_times_its_shortest_bonds_A": {"Al": [2.47, 2.61, 2.64, 2.64, 2.68, 2.74, 2.74, 2.79, 2.79]}, "widening_over_the_clean_boundary_A": -0.37, "grains'_slide_from_the_start_A": 1.5, "largest_change_in_a_distance_under_3.5_A_from_the_start_A": 1.08, "guest's_Bader_charge_e": "left out, as the program doubted its basins"}, "notes_on_the_results": {"doubts": ["From its start at the searched site the grains slid by 1.5 Å, and neighbours' distances changed by up to 1.1 Å. So the boundary has changed its form, and the added resistance includes that.", "In r²SCAN and PBEsol and LAK this cell or the clean one lacks the second, refined self-consistent run, so their difference is less sure."]}}], "the_boundary": {"about": "In r²SCAN, for the clean boundary in the periodic bicrystal. A bond joins atoms within 3.41 Å. An atom is disturbed if its neighbours lie, as a root mean square, over a tenth of the shortest bond from their places in either grain.", "lattice_constants_A": [3.995, 3.995, 3.995], "energy_J_m2": 0.65, "excess_volume_A3_per_A2": 0.49, "repeat's_area_A2": 17.8, "the_boundary's_plane_is": "a mirror", "disturbed_atoms_per_nm2": 28.0, "net_bonds_missing_per_nm2": 16.8, "shortest_distances_A": {"bicrystal": {"Al–Al": 2.54}, "bulk": {"Al–Al": 2.82}}}, "structure_at_5.61_guests_per_nm2": {"guest's_place_among_the_atoms_between_counted_from_0": 9, "repeat_in_the_plane_A": [[3.9947, 0.0, 0.0], [-1.9973, 4.4662, 0.0]], "lower_crystal": {"fills_the_heights_below_A": 4.26, "vectors_A": [[-3.9947, 0.0, 0.0], [-1.9973, -4.4662, 0.0], [-1.9973, -1.7865, 0.8932]], "atoms_A": [["Al", 0.001, 0.029, 7.386]]}, "atoms_between_A": [["Al", 0.001, 0.921, 4.709], ["Al", 0.001, 3.601, 5.595], ["Al", 1.999, 1.804, 6.483], ["Al", 0.001, 0.028, 7.382], ["Al", 0.001, 2.721, 8.241], ["Al", 1.999, 0.923, 9.184], ["Al", 1.999, 3.604, 10.103], ["Al", 0.001, 1.835, 10.845], ["Al", 0.002, 4.422, 11.926], ["Si", 0.002, 1.371, 13.267], ["Al", 1.999, 3.197, 13.705], ["Al", 1.999, 0.514, 14.771], ["Al", 0.002, 2.364, 15.676], ["Al", 1.999, 4.12, 16.526], ["Al", 1.999, 1.456, 17.43], ["Al", 0.002, 3.257, 18.336], ["Al", 0.002, 0.584, 19.216], ["Al", 1.999, 2.371, 20.113], ["Al", 0.002, 4.167, 21.004], ["Al", 0.002, 1.487, 21.904], ["Al", 1.999, 3.284, 22.795], ["Al", 1.999, 0.617, 23.68], ["Al", 0.002, 2.412, 24.568]], "upper_crystal": {"fills_the_heights_above_A": 25.025, "vectors_A": [[3.9947, 0.0, 0.0], [1.9973, 4.4662, 0.0], [1.9973, 1.7865, 0.8932]], "atoms_A": [["Al", 0.002, 1.534, 21.898]]}}, "run_times": ["r²SCAN relaxation between two leads, in our DFT code, 2 runs (39 atoms): 9 to 83 s each on 16 vCPUs (AMD EPYC, Intel Xeon).", "r²SCAN relaxation of a bicrystal and its third vector, in our DFT code, 2 runs (160 atoms): 8 to 12 s each on one H100.", "r²SCAN relaxation between two leads, in our DFT code, 2 runs (78 to 195 atoms): 22 to 105 s each on 32 vCPUs (AMD EPYC).", "r²SCAN transmission in our DFT code, 2 runs (114 to 285 atoms): 1,082 to 5,566 s each on 32 vCPUs (AMD EPYC, Intel Xeon).", "PBEsol transmission in our DFT code, 2 runs (114 to 285 atoms): 71 to 206 s each on one H100.", "LAK transmission in our DFT code, 2 runs (114 to 285 atoms): 94 to 292 s each on one H100.", "r²SCAN transmission in our DFT code, 2 runs (57 atoms): 343 to 466 s each on 16 vCPUs (Intel Xeon).", "PBEsol transmission in our DFT code, 2 runs (57 atoms): 392 to 427 s each on 16 vCPUs (Intel Xeon).", "LAK transmission in our DFT code, 2 runs (57 atoms): 260 to 738 s each on 16 vCPUs (AMD EPYC 9R45, Intel Xeon).", "r²SCAN relaxation of a bicrystal and its third vector, in our DFT code, 4 runs (32 to 64 atoms): 10 to 178 s each on 16 vCPUs (Intel Xeon, Intel Xeon 6975P-C)."]}